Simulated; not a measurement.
{"formula": "LaMnCuGe2", "space_group": "I-4m2", "property": "surface energy and work function", "of": {"face": "(0 0 1)", "terminations": ["half a plane of La, with Ge at 1.29 Å beneath it as cut", "half a plane of La, with Ge at 1.29 Å beneath it as cut"]}, "method": {"name": "r²SCAN on a slab", "program": "dft", "known_error": "In our r²SCAN tests on four faces of Fe and Ni, work functions were 0.25 to 1.0 eV too low, and Fe's mean surface energy matched measurement; other magnets' are untested."}, "notes": ["The slab was started in the crystal's magnetic order, and no other was tried at the face.", "The surface stress is rough: in our test on one face of a metal, it went from 0.8 to 1.9 N/m with the mesh and the thickness.", "The moments are sizes, for each element's outermost atoms, however deep those lie. Each is within a sphere whose radius is about 0.4 of its atom's shortest bond, so a change in that bond at the face changes the value by that alone.", "The cut leaves half of one plane on each side, and a face that ends in a whole plane can have very different values.", "The cut breaks 22.3 La–Ge (3.26 Å), 11.2 La–Cu (3.39 Å), 11.2 La–Mn (3.39 Å) and 5.6 Ge–Ge (2.58 Å) bonds per nm², for the two new faces together.", "The slab's two sides end in the same planes, but their atoms may lie differently, so its energy and stress are their means, and any pair of numbers has one for each.", "The slab is bare and stoichiometric. A learned potential (PET-OMat) chose its cut and starting positions, from which r²SCAN relaxed it, with its middle held. A reconstruction may have been missed, and no other thickness was tried.", "The remaining notes are on the crystal's structure and ground state.", "r²SCAN can give a metal moments that are too large, or that the real one lacks, and can choose the wrong order."], "values": {"mean_surface_energy_J_per_m2": 1.24, "work_function_eV": [2.46, 2.48], "mean_tensile_surface_stress_averaged_over_directions_N_per_m": 0.5, "outer_atoms_move_out_from_slab_middle_A": [{"La": -0.34}, {"La": -0.34}], "moment_within_spheres_of_topmost_atoms_μB": [{"Mn": {"least": 3.53, "greatest": 3.91}}, {"Mn": 3.7}], "their_moment_within_spheres_in_the_crystal_μB": [{"Mn": 3.72}, {"Mn": 3.72}]}, "structure": {"cell": {"a": 4.232, "c": 10.58}, "sites": [["La", "2a", 0, 0, 0], ["Mn", "2c", 0, 0.5, 0.25], ["Cu", "2d", 0, 0.5, 0.75], ["Ge", "4e", 0, 0, 0.378]], "relaxed_in": "r²SCAN", "starting_structure": "a calculated one from the Materials Project", "slab": {"atoms": 20, "thickness_A": 10.6, "surface_cell": {"a": 4.23, "b": 8.46, "gamma": 90.0}}}, "ground_state": {"method": "r²SCAN", "program": "dft", "energy_above_hull_meV_per_atom": 20, "magnetic_order": "ferromagnetic"}, "notes_on_the_results": {"notes": ["Another cut of this face gives 1.39 J/m², as the mean of its two sides.", "Another cut of this face gives 1.27 J/m²."]}, "run_times": {"this_property": ["The learned potential PET-OMat, first guess at the structure, which DFT may not use (5 atoms): 10 s on 4 vCPUs (AMD EPYC).", "The learned potential PET-OMat, screening and relaxations of candidate slabs, 3 runs (at most 96 atoms): from 26 s (1 face) to 2.9 min (13 faces) on 16 vCPUs (AMD EPYC), summing to 4.0 min.", "r²SCAN relaxation in a fixed cell, 6 runs (spin-polarised, cell with vacuum): from 37 s (10 atoms, 81 k-points, 4 steps) to 8.3 min (30 atoms, 36 k-points, 6 steps) on 16 vCPUs, summing to 14 min.", "r²SCAN single point, 12 runs (spin-polarised): from 18 s (5 atoms, 13×13×13 k-mesh) to 2.7 min (15 atoms, 169 k-points, cell with vacuum) on 16 vCPUs, summing to 19 min.", "Together these used 9.9 vCPU-hours.", "These runs were for 6 cuts of its faces together."]}}